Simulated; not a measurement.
{"formula": "Zr2ZnSi", "space_group": "Amm2", "property": "Bader charges", "method": {"name": "r²SCAN, with Bader's analysis of the density", "program": "our DFT code", "known_error": "In our tests on over 100 crystals, our DFT code's and VASP's mean charges of an element differed by 0.01 e in the median, and by about 0.3 e at most, in perchlorates, where our DFT code's match a calculation with all the electrons."}, "notes": ["A Bader charge is not an oxidation state: in a salt it's usually smaller, and in an alloy it also counts how the atoms share the space.", "Our own script averages the atoms' charges, and gives any maximum of the density on a bond between two like atoms of a non-metal or metalloid to those atoms.", "Electrons between the atoms, as in an electride, count as an atom's unless the density has a maximum there."], "values": {"mean_charges_e": {"Zr": 1.38, "Zn": -1.18, "Si": -1.57}, "mean_basin_volumes_Å3": {"Zr": 16.0, "Zn": 19.2, "Si": 22.4}}, "structure": {"cell": {"a": 3.777, "b": 3.843, "c": 10.136}, "sites": [["Zr", "2a", 0, 0, 0], ["Zr", "2b", 0.5, 0, 0.2916], ["Zn", "2a", 0, 0, 0.7215], ["Si", "2b", 0.5, 0, 0.5689]], "relaxed_in": "r²SCAN", "starting_structure": "a calculated one from the Alexandria database"}, "ground_state": {"method": "r²SCAN", "program": "our DFT code", "energy_above_hull_meV_per_atom": 41, "magnetic_order": "none"}, "run_times": {"this_property": ["Our DFT code, r²SCAN single point with Bader charges (4 atoms, 2,880 k-points): 65 s on 4 vCPUs (Intel Xeon)."]}}